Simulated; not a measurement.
{"formula": "Tl2Ca3O6", "space_group": "Pbam", "property": "Bader charges", "method": {"name": "r²SCAN, with Bader's analysis of the density", "program": "our DFT code", "known_error": "In our tests on over 100 crystals, our DFT code's and VASP's mean charges of an element differed by 0.01 e in the median, and by about 0.3 e at most, in perchlorates, where our DFT code's match a calculation with all the electrons."}, "notes": ["Sites are numbered by element in the order of the structure's list, and are given only where an element's atoms differ by 0.05 e or more.", "A Bader charge is not an oxidation state: in a salt it's usually smaller, and in an alloy it also counts how the atoms share the space.", "Our own script averages the atoms' charges, and gives any maximum of the density on a bond between two like atoms of a non-metal or metalloid to those atoms.", "The values leave out spin–orbit coupling."], "structure": {"cell": {"a": 11.266, "b": 16.521, "c": 3.337}, "sites": [["Tl", "4g", 0.0851, 0.1481, 0], ["Tl", "4g", 0.1348, 0.5454, 0], ["Ca", "4h", 0.1036, 0.3539, 0.5], ["Ca", "4h", 0.1339, 0.9595, 0.5], ["Ca", "4h", 0.1717, 0.7256, 0.5], ["O", "2a", 0, 0, 0], ["O", "2d", 0, 0.5, 0.5], ["O", "4g", 0.0535, 0.6599, 0], ["O", "4g", 0.191, 0.2613, 0], ["O", "4g", 0.2188, 0.4321, 0], ["O", "4h", 0.0421, 0.8333, 0.5], ["O", "4h", 0.2156, 0.0956, 0.5]], "relaxed_in": "r²SCAN", "starting_structure": "a measured one from the Crystallography Open Database"}, "values": {"mean_charges_e": {"Tl": 1.47, "Ca": 1.58, "O": -1.28}, "charges_of_unlike_sites_e": {"O1": -1.39, "O2": -1.25, "O3": -1.28, "O4": -1.34, "O5": -1.27, "O6": -1.23, "O7": -1.23}, "mean_basin_volumes_Å3": {"Tl": 16.1, "Ca": 11.8, "O": 14.6}}, "ground_state": {"method": "r²SCAN", "program": "our DFT code", "energy_above_hull_meV_per_atom": 0, "magnetic_order": "none"}, "notes_on_the_results": {"notes": ["The remaining notes are on the crystal's structure and ground state.", "At its size, the gap in r²SCAN is typically 20 to 40% too narrow, by our tests, and can be under half the real one."]}, "run_times": {"this_property": ["Our DFT code, r²SCAN single point with Bader charges (44 atoms, 72 k-points): 31 s on 16 vCPUs (AMD EPYC)."]}}